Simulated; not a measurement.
{"formula": "Na4B2O5", "space_group": "C2/c", "property": "band gap", "method": {"name": "HSE06, without phonons or spin–orbit coupling, but for the values that name the coupling", "program": "dft"}, "notes": ["HSE06's band edges were sought on its k-mesh, at points where the ground state's bands lie at or near their edges, and where its own levels pointed to a narrower gap. So a place that symmetry doesn't fix is usually taken from those bands, and is only rough.", "Coordinates of k are in the reciprocal axes of the conventional cell."], "values": {"band_gap_eV": 5.67, "gap_type": "indirect, but nearly direct", "valence_top_at": "near k = (0.19, 0, −0.52)", "conduction_bottom_at": "Γ", "least_direct_gap_eV": 5.7, "least_direct_gap_at": "Γ", "band_gap_with_spin_orbit_eV": 5.67}, "structure": {"cell": {"a": 10.605, "b": 7.965, "c": 6.213, "beta": 110.46}, "sites": [["Na", "8f", 0.133, 0.0368, 0.4226], ["Na", "8f", 0.1417, 0.3267, 0.7734], ["B", "8f", 0.0914, 0.3377, 0.1669], ["O", "4e", 0, 0.4279, 0.25], ["O", "8f", 0.0452, 0.197, 0.0397], ["O", "8f", 0.2167, 0.4021, 0.2152]], "relaxed_in": "r²SCAN", "starting_structure": "a measured one from the Crystallography Open Database"}, "ground_state": {"method": "r²SCAN", "program": "dft", "energy_above_hull_meV_per_atom": 0, "band_gap_eV": 4.55, "magnetic_order": "none"}, "notes_on_the_results": {"notes": ["Spin–orbit coupling doesn't change the gap in r²SCAN on this structure, and so is taken not to change HSE06's."], "on_the_method": {"known_error": "In our tests on crystals other than halides to which it gave 4 to 6 eV, HSE06 missed 14 measured band gaps by 0.4 eV on average, nearly always too narrow, and 28 edges of absorption by as much, either way."}}, "run_times": {"this_property": ["HSE06 single point with band energies (22 atoms, 3×3×3 k-mesh, bands at 6 k-points): 20 s on 16 vCPUs (AMD EPYC).", "r²SCAN+SOC single point with band energies (22 atoms, 36 k-points, with a search for the band edges over many further k-points): 14 s on 16 vCPUs (AMD EPYC).", "Together these used 9.1 vCPU-minutes.", "Of these, the runs added for a study of the band edges with spin–orbit coupling (methods run: r²SCAN+SOC) used 3.7 vCPU-minutes.", "A calculation may also rest on runs that weren't added for it."]}}